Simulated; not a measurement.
{"formula": "Ba16Pt3Ag5", "space_group": "Cm", "property": "orbital make-up of the electronic states", "method": {"name": "r²SCAN, with Löwdin's projections of the states", "program": "our DFT code", "known_error": "In our tests on 61 crystals, our DFT code and VASP agreed within 0.05 eV on a centre and 1 point on a share nine times in ten, but another choice of orbitals often changes a share by 10 to 60% of itself, and typically moves a centre by 0.1 eV, or by 0.3 for an early metal's d and 0.7 for a metal's p."}, "notes": ["Our DFT code projects the states on free atoms' orbitals, made orthogonal by Löwdin's method, and our own script averages over energy, so counts and shares are approximate.", "A shell's centre is the mean energy of the middle 80% of its filled states, over all its element's atoms, and its marks are the means around their 10% and 90% points. Its count includes its share of the bonds, so a formally empty shell has one too.", "Energies are from the Fermi level, and states are counted down to −12 eV, or −17 for Ba 5p. A shell may have gaps between its marks, so its centre is a mean and needn't be a level. Weight in a distant band can pull a mark far out, and the centre too.", "Densities of states are of both spins, and are converged to about 5%, except beside narrow peaks and in dips. Those at the Fermi level are averaged over about 0.1 eV, so beside a steep edge they take in its tail.", "The rest of the states lies in shells that aren't named, such as most elements' outer s, or in no orbital, as between the atoms. Most metals' empty p shells aren't projected on, so their neighbours' counts and shares take in part of that weight.", "The empty d shell of Ba is projected on for the shares, and not for the counts.", "The d shell of Ba is wide enough to take in part of the neighbours' states, so its weight at the Fermi level can be too high.", "These states are calculated without spin–orbit coupling, which would split Ba 5p and Pt 5d."], "structure": {"cell": {"a": 16.462, "b": 9.371, "c": 15.41, "beta": 89.91}, "sites": [["Ba", "2a", 0, 0, 0], ["Ba", "2a", 0.0024, 0, 0.4959], ["Ba", "2a", 0.1533, 0, 0.2206], ["Ba", "2a", 0.3152, 0, 0.7274], ["Ba", "2a", 0.4829, 0, 0.4811], ["Ba", "2a", 0.5022, 0, 0.9939], ["Ba", "2a", 0.6509, 0, 0.2219], ["Ba", "2a", 0.8325, 0, 0.7394], ["Ba", "4b", 0.0815, 0.2389, 0.7247], ["Ba", "4b", 0.2291, 0.2571, 0.9907], ["Ba", "4b", 0.2411, 0.2322, 0.4879], ["Ba", "4b", 0.4203, 0.2522, 0.2263], ["Pt", "2a", 0.1609, 0, 0.6078], ["Pt", "4b", 0.0758, 0.251, 0.1094], ["Ag", "2a", 0.3246, 0, 0.3451], ["Ag", "2a", 0.6583, 0, 0.8496], ["Ag", "2a", 0.8247, 0, 0.1102], ["Ag", "4b", 0.4084, 0.2488, 0.6111]], "relaxed_in": "r²SCAN", "starting_structure": "a calculated one from the Alexandria database"}, "values": {"filled_shells": {"Ba 5p": {"electrons_per_atom": 6.0, "centre_eV": -14.56, "lower_mark_eV": -14.8, "upper_mark_eV": -14.3}, "Pt 5d": {"electrons_per_atom": 9.5, "centre_eV": -3.1, "lower_mark_eV": -3.2, "upper_mark_eV": -2.9}, "Ag 4d": {"electrons_per_atom": 9.9, "centre_eV": -5.22, "lower_mark_eV": -5.3, "upper_mark_eV": -5.1}}, "states_at_the_fermi_level_per_eV_per_atom": 0.67, "mean_states_per_eV_per_atom_in_ranges_from_the_fermi_level": {"−1.5 to 0 eV": 0.58, "−0.3 to 0 eV": 0.66, "0 to 0.3 eV": 0.86, "0 to 1.5 eV": 1.53}, "shares_at_the_fermi_level_percent": {"Ba 5d": 66, "Pt 5d": 1, "the rest": 33}, "states_at_the_fermi_level_per_eV_per_atom_of_its_element": {"Ba 5d": 0.66, "Pt 5d": 0.044, "Ag 4d": 0.013}}, "ground_state": {"method": "r²SCAN", "program": "our DFT code", "energy_above_hull_meV_per_atom": 41, "magnetic_order": "none"}, "notes_on_the_results": {"notes": ["Within 1.5 eV of the Fermi level the density of states, per eV and atom and averaged over about 0.1 eV, is highest (2.20) at +0.95 eV. Unaveraged, it is under 0.002, as in a gap or a very light band, from about −2.49 to −1.49 eV."]}, "run_times": {"this_property": ["Our DFT code, r²SCAN single point with density of states, 2 runs (24 atoms, 75 k-points, 320-point k-mesh for the density of states): 7.0 to 17 min each on 16 vCPUs.", "Of these, the runs added for the analysis of the shells (methods run: r²SCAN) used 4.5 vCPU-hours.", "Of these, the runs added for the analysis of the Fermi level (methods run: r²SCAN) used 1.9 vCPU-hours.", "A calculation may also rest on runs that weren't added for it."]}}